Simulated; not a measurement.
{"formula": "HoIr2", "space_group": "Fd-3m", "property": "formation and cohesive energy", "units": {"formation energy": "eV per atom"}, "notes": ["The measured volume is a single paper's, mostly at room temperature, and other papers' can differ from it by 1 or 2%.", "These energies are for 0 K, without zero-point motion, and without spin–orbit coupling unless their method names it.", "The starting structure is a measured one from the Crystallography Open Database, with 6 atoms in the primitive cell.", "Our PAW files hold the 4f electrons of Ho in the core, as those of a trivalent ion, so its 4f moments and levels are left out unless a method treats that shell by name.", "A method without structure_from relaxed the crystal itself. Its time sums all of its runs on this crystal, with any search of magnetic orders. A method with structure_from starts from that ground state, whose runs its time leaves out, and so does one with relaxed_again_from, which then relaxes the crystal by its own method. Runs on elements and free atoms, which many crystals share, are mostly left out too. Machines differ, so like runs' times can differ severalfold. K-points are counted before symmetry."], "calculated": {"learned potentials": [{"method": "MACE-MPA-0 (a learned potential that was trained on PBE), at its own relaxed structure and not DFT's", "program": "UPET 0.3.1; MACE 0.3.16; ASE 3.30", "values": {"formation energy": -0.825}, "vCPU_hours": 0.15, "longest_run": "The learned potentials MACE-MPA-0 and PET-OMat, relaxation in each (24 atoms): 27 s on 4 vCPUs (AMD EPYC)", "time_is_shared_with": ["PET-OMat"]}, {"method": "PET-OMat (a learned potential that was trained on PBE), at its own relaxed structure and not DFT's", "program": "UPET 0.3.1; MACE 0.3.16; ASE 3.30", "values": {"formation energy": -0.829}, "vCPU_hours": 0.15, "longest_run": "The learned potentials MACE-MPA-0 and PET-OMat, relaxation in each (24 atoms): 27 s on 4 vCPUs (AMD EPYC)", "time_is_shared_with": ["MACE-MPA-0"]}], "the local density approximation": [{"method": "LDA", "program": "our DFT code", "notes": ["Its PAW files were made for PBE, and in tests two programs' LDA formation energies typically differed by 0.01 eV per atom, and by 0.02 in oxides."], "values": {"formation energy": -0.833}, "volume_above_measured_percent": -3.5, "vCPU_hours": 0.059, "longest_run": "Our DFT code, LDA relaxation (6 atoms, 7×7×7 k-mesh, 4 steps): 15 s on 4 vCPUs (Intel Xeon)"}], "GGAs": [{"method": "AM05", "program": "VASP 6.6.1", "values": {"formation energy": -0.78}, "volume_above_measured_percent": -1.9}, {"method": "BLYP", "program": "our DFT code", "values": {"formation energy": -0.911}, "volume_above_measured_percent": 6.9, "vCPU_hours": 0.069, "longest_run": "Our DFT code, BLYP relaxation (6 atoms, 7×7×7 k-mesh, 6 steps): 23 s on 4 vCPUs (Intel Xeon)"}, {"method": "PBE", "program": "VASP 6.6.1", "values": {"formation energy": -0.822}, "volume_above_measured_percent": 2.2}, {"method": "PBE", "program": "our DFT code", "values": {"formation energy": -0.815}, "volume_above_measured_percent": 2.2, "vCPU_hours": 0.049, "longest_run": "Our DFT code, PBE relaxation (6 atoms, 7×7×7 k-mesh, 5 steps): 14 s on 4 vCPUs (Intel Xeon)"}, {"method": "PBEsol", "program": "our DFT code", "values": {"formation energy": -0.809}, "volume_above_measured_percent": -1.4, "vCPU_hours": 0.059, "longest_run": "Our DFT code, PBEsol relaxation (6 atoms, 7×7×7 k-mesh, 5 steps): 15 s on 4 vCPUs (Intel Xeon)"}, {"method": "PBEsol", "program": "VASP 6.6.1", "values": {"formation energy": -0.808}, "volume_above_measured_percent": -1.4}, {"method": "revPBE", "program": "our DFT code", "values": {"formation energy": -0.808}, "volume_above_measured_percent": 3.5, "vCPU_hours": 0.05, "longest_run": "Our DFT code, revPBE relaxation (6 atoms, 7×7×7 k-mesh, 5 steps): 19 s on 4 vCPUs (Intel Xeon)"}, {"method": "RPBE", "program": "our DFT code", "values": {"formation energy": -0.805}, "volume_above_measured_percent": 4.0, "vCPU_hours": 0.059, "longest_run": "Our DFT code, RPBE relaxation (6 atoms, 7×7×7 k-mesh, 5 steps): 20 s on 4 vCPUs (Intel Xeon)"}], "GGAs with dispersion forces": [{"method": "BEEF-vdW", "program": "VASP 6.6.1", "values": {"formation energy": -0.826}, "volume_above_measured_percent": 3.0}, {"method": "optB86b-vdW", "program": "VASP 6.6.1", "values": {"formation energy": -0.84}, "volume_above_measured_percent": 0.3}, {"method": "optB88-vdW", "program": "VASP 6.6.1", "values": {"formation energy": -0.887}, "volume_above_measured_percent": 2.1}, {"method": "PBE+D3", "program": "our DFT code", "values": {"formation energy": -0.805}, "volume_above_measured_percent": -0.5, "vCPU_hours": 0.036, "longest_run": "Our DFT code, PBE+D3 relaxation (6 atoms, 7×7×7 k-mesh, 5 steps): 9 s on 4 vCPUs (AMD EPYC)"}, {"method": "rev-vdW-DF2", "program": "VASP 6.6.1", "values": {"formation energy": -0.839}, "volume_above_measured_percent": 0.5}, {"method": "revPBE+D3", "program": "our DFT code", "values": {"formation energy": -0.774}, "volume_above_measured_percent": -1.5, "vCPU_hours": 0.061, "longest_run": "Our DFT code, revPBE+D3 relaxation (6 atoms, 7×7×7 k-mesh, 5 steps): 20 s on 4 vCPUs (Intel Xeon)"}, {"method": "rVV10", "program": "VASP 6.6.1", "values": {"formation energy": -0.816}, "volume_above_measured_percent": 5.2}, {"method": "vdW-DF-cx", "program": "VASP 6.6.1", "values": {"formation energy": -0.827}, "volume_above_measured_percent": -0.9}, {"method": "vdW-DF2", "program": "VASP 6.6.1", "values": {"formation energy": -0.899}, "volume_above_measured_percent": 10.3}, {"method": "vdW-DF3-opt2", "program": "VASP 6.6.1", "values": {"formation energy": -0.84}, "volume_above_measured_percent": 0.2}, {"method": "BEEF-vdW, with its ensemble's spread", "program": "VASP 6.6.1", "relaxed_again_from": "r²SCAN", "uncertainty_of_the_calculation": {"formation energy": 0.11}, "values": {"formation energy": -0.826}}], "meta-GGAs": [{"method": "LAK", "program": "VASP 6.6.1", "values": {"formation energy": -0.906}, "volume_above_measured_percent": 2.9}, {"method": "MS2", "program": "VASP 6.6.1", "values": {"formation energy": -0.778}, "volume_above_measured_percent": -1.8}, {"method": "OFR2", "program": "VASP 6.6.1", "notes": ["In our tests this functional took one or more elements, which it isn't run on, to energies that seem too low by over 0.1 eV per atom. A compound could do the same."], "values": {"formation energy": -0.866}, "volume_above_measured_percent": -1.0}, {"method": "revTPSS", "program": "VASP 6.6.1", "notes": ["In our tests this functional took one or more elements, which it isn't run on, to energies that seem too low by over 0.1 eV per atom. A compound could do the same."], "values": {"formation energy": -0.767}, "volume_above_measured_percent": -1.3}, {"method": "r²SCAN", "program": "our DFT code", "values": {}, "volume_above_measured_percent": 0.2}, {"method": "r²SCAN", "program": "VASP 6.6.1", "values": {}, "volume_above_measured_percent": 0.3}, {"method": "r²SCAN+D3", "program": "our DFT code", "values": {"formation energy": -0.911}, "volume_above_measured_percent": -1.0, "vCPU_hours": 0.081, "longest_run": "Our DFT code, r²SCAN+D3 single point with band energies (6 atoms, 432 k-points, bands at 83 k-points): 13 s on 4 vCPUs (Intel Xeon)"}, {"method": "r²SCAN+D4", "program": "our DFT code", "values": {"formation energy": -0.906}, "volume_above_measured_percent": -0.6, "vCPU_hours": 0.077, "longest_run": "Our DFT code, r²SCAN+D4 relaxation (6 atoms, 7×7×7 k-mesh, 5 steps): 12 s on 4 vCPUs (Intel Xeon)"}, {"method": "r²SCAN+rVV10", "program": "our DFT code", "values": {}, "volume_above_measured_percent": -0.9}, {"method": "SCAN", "program": "VASP 6.6.1", "values": {"formation energy": -0.979}, "volume_above_measured_percent": -2.3}, {"method": "r²SCAN+rVV10, corrected for spin–orbit coupling", "program": "our DFT code", "structure_from": "r²SCAN+rVV10", "spin_orbit_shift_from": {}, "values": {}}, {"method": "r²SCAN, corrected for spin–orbit coupling", "program": "our DFT code", "structure_from": "r²SCAN", "spin_orbit_shift_from": {}, "values": {}}], "hybrid functionals": [{"method": "B3LYP", "program": "our DFT code", "values": {"formation energy": -1.009}, "volume_above_measured_percent": 3.7, "vCPU_hours": 0.98, "longest_run": "Our DFT code, B3LYP relaxation (6 atoms, 5×5×5 k-mesh, 5 steps): 67 s on 16 vCPUs (AMD EPYC)"}, {"method": "HSE06", "program": "our DFT code", "values": {"formation energy": -0.892}, "volume_above_measured_percent": -0.5}, {"method": "HSE06+D3", "program": "our DFT code", "values": {"formation energy": -0.911}, "volume_above_measured_percent": -4.1, "vCPU_hours": 0.87, "longest_run": "Our DFT code, HSE06+D3 relaxation (6 atoms, 5×5×5 k-mesh, 5 steps): 59 s on 16 vCPUs (AMD EPYC)"}, {"method": "HSEsol", "program": "our DFT code", "values": {"formation energy": -0.9}, "volume_above_measured_percent": -2.7, "vCPU_hours": 0.74, "longest_run": "Our DFT code, HSEsol relaxation (6 atoms, 5×5×5 k-mesh, 5 steps): 63 s on 16 vCPUs (AMD EPYC)"}, {"method": "PBE0", "program": "our DFT code", "values": {}, "volume_above_measured_percent": -0.4, "vCPU_hours": 1.1, "longest_run": "Our DFT code, PBE0 relaxation (6 atoms, 5×5×5 k-mesh, 4 steps): 83 s on 16 vCPUs (AMD EPYC)"}, {"method": "r²SCAN0", "program": "our DFT code", "values": {"formation energy": -0.982}, "volume_above_measured_percent": -1.6, "vCPU_hours": 1.2, "longest_run": "Our DFT code, r²SCAN0 relaxation (6 atoms, 5×5×5 k-mesh, 5 steps): 1.7 min on 16 vCPUs (AMD EPYC)"}, {"method": "r²SCANh", "program": "our DFT code", "values": {"formation energy": -0.944}, "volume_above_measured_percent": -0.5, "vCPU_hours": 1.0, "longest_run": "Our DFT code, r²SCANh single point (6 atoms, 5×5×5 k-mesh, spin-polarised): 64 s on 16 vCPUs (Intel Xeon)"}, {"method": "HSE06, corrected for spin–orbit coupling", "program": "our DFT code", "structure_from": "HSE06", "spin_orbit_shift_from": {"formation energy": "r²SCAN+SOC in VASP"}, "values": {"formation energy": -0.911}}], "the RPA": [{"method": "RPA", "program": "VASP 6.6.1", "structure_from": "r²SCAN", "uncertainty_of_the_calculation": {"formation energy": 0.06}, "notes": ["The RPA's orbitals, r²SCAN's and not PBEsol's, were chosen here partly because they matched measured energies and volumes slightly better, in tests that may have included this crystal."], "values": {"formation energy": -0.83}}]}, "without_a_value": [{"methods": ["HSE06 in VASP"], "why": "Our set-up doesn't run it."}, {"methods": ["r²SCAN in ABINIT"], "why": "Our set-up doesn't run it."}, {"methods": ["r²SCAN-L in VASP"], "why": "Our set-up doesn't run it."}, {"methods": ["AFQMC on cohesion, on r²SCAN in our DFT code"], "why": "Our set-up doesn't run it: AFQMC isn't set up for Ho, for want of an atomic dataset with which its Hartree–Fock and RPA parts are known to be sound."}, {"methods": ["diffusion Monte Carlo on cohesion, on r²SCAN in our DFT code"], "why": "Our set-up doesn't run it: This tool has no energy for a free atom of Ho."}], "notes_on_the_results": {"notes_on_several_methods": [{"methods": ["r²SCAN", "r²SCAN+rVV10", "r²SCAN+rVV10, corrected for spin–orbit coupling", "r²SCAN, corrected for spin–orbit coupling"]}]}}